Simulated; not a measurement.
{"formula": "SrYCuSe3", "space_group": "Cmcm", "property": "electric field gradients and quadrupole couplings", "method": {"name": "r²SCAN", "program": "dft", "known_error": "In our tests on 74 crystals, 83 quadrupole couplings of various elements lay typically 10% from the measured ones, and within 25% four times in five, though small ones can be far off."}, "notes": ["The gradients are for atoms at rest. Vzz is the tensor's principal value of largest size. A coupling is the size of eQVzz/h, for the isotope's tabulated quadrupole moment Q (Stone, IAEA, INDC(NDS)-0833, 2021). A site's number counts its element's sites in the structure's order.", "The remaining notes are on the crystal's structure and ground state.", "r²SCAN puts Cu's and Ag's filled d levels too high, so such a compound's gap is typically 0.6 to 1.1 eV too narrow, and can close."], "caution": "Some of these results are doubtful; see the notes after them.", "structure": {"cell": {"a": 4.088, "b": 13.546, "c": 10.622}, "sites": [["Sr", "4c", 0, 0.2487, 0.25], ["Y", "4a", 0, 0, 0], ["Cu", "4c", 0, 0.5284, 0.25], ["Se", "4c", 0, 0.9222, 0.25], ["Se", "8f", 0, 0.3616, 0.5677]], "relaxed_in": "r²SCAN", "starting_structure": "a calculated one, made by putting other elements into a structure from the Materials Project or the Crystallography Open Database and relaxing it with the learned potential PET-OMat"}, "values": {"sites": {"Sr": {"Vzz_1e21_V_per_m2": -2.27, "asymmetry": 0.92, "isotope": "87Sr", "quadrupole_coupling_size_MHz": 16.7, "highest_NQR_line_MHz": 2.59}, "Y": {"Vzz_1e21_V_per_m2": -0.74, "asymmetry": 0.57}, "Cu": {"Vzz_1e21_V_per_m2": 1.03, "asymmetry": 0.78, "Vzz_axis": "along a", "isotope": "63Cu", "quadrupole_coupling_size_MHz": 5.5, "highest_NQR_line_MHz": 3.02}, "Se1": {"Vzz_1e21_V_per_m2": -7.83, "asymmetry": 0.86}, "Se2": {"Vzz_1e21_V_per_m2": 8.75, "asymmetry": 0.02}}}, "ground_state": {"method": "r²SCAN", "program": "dft", "energy_above_hull_meV_per_atom": 0, "magnetic_order": "none"}, "notes_on_the_results": {"notes": ["By Löwdin's projections, Cu's d orbitals hold 9.80 electrons, and dxy + dx²−y² − (dxz + dyz)/2 − dz² is −0.01, with z along the axis of Vzz. These counts move charge from anions to cations, so they compare only between sites with like neighbours, and to about 0.03 electron. A positive imbalance makes Vzz more positive, but uneven p orbitals, which aren't counted, often outweigh it.", "Where the asymmetry is near 1, Vzz's sign and axis say little."]}, "run_times": {"this_property": ["r²SCAN single point with electric field gradients (12 atoms, 144 k-points): 22 s on 4 vCPUs (AMD EPYC).", "r²SCAN single point (12 atoms, 144 k-points): 31 s on 4 vCPUs (AMD EPYC).", "Together these used 3.5 vCPU-minutes."]}}